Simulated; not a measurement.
{"formula": "WMoF6", "space_group": "R-3", "property": "band gap", "method": {"name": "HSE06, without phonons or spin–orbit coupling", "program": "dft", "known_error": "In our one test on a magnet of a 4d or 5d metal HSE06's gap was about 2 eV wider than the measured one, and in 44 magnetic insulators of 3d metals it missed by 0.7 eV on average."}, "notes": ["The least direct gap is taken within one spin.", "HSE06's band edges were sought on its k-mesh, at points where the ground state's bands lie at or near their edges, and where its own levels pointed to a narrower gap. So a place that symmetry doesn't fix is usually taken from those bands, and is only rough.", "Excitations within a partly filled d shell can absorb light far below this gap.", "Spin–orbit coupling, which is left out, may change this gap.", "An atomic sphere holds only a third to three quarters of a 4d or 5d ion's spin.", "Coordinates of k are in the reciprocal axes of the conventional cell.", "The remaining notes are on the crystal's structure and ground state.", "The gap in r²SCAN+U may be too narrow, but a U on Mo or W can also open a gap in a crystal that is really a metal.", "The magnetic orders were compared without spin–orbit coupling, which is strong on W, and can change which is lowest.", "r²SCAN+U can choose the wrong magnetic order, or give one to a crystal that really has none."], "values": {"band_gap_eV": 3.2, "gap_type": "indirect", "valence_top_at": "zone-boundary point k = (0, 0, 1.5)", "conduction_bottom_at": "near k = (0, 0.25, 0.5)", "least_direct_gap_eV": 3.33, "least_direct_gap_at": "near k = (0.28, −0.27, 0.58)", "band_gap_with_spin_orbit_eV": null, "sizes_of_the_largest_moments_within_atomic_spheres_μB": {"Mo": 1.73, "W": 1.5}}, "structure": {"cell": {"a": 5.159, "c": 14.804}, "sites": [["W", "3a", 0, 0, 0], ["Mo", "3b", 0, 0, 0.5], ["F", "18f", -0.0006, 0.3571, 0.2493]], "relaxed_in": "r²SCAN+U (U = 3 eV on W and 2.7 eV on Mo)", "starting_structure": "a calculated one from the Alexandria database"}, "ground_state": {"method": "r²SCAN+U", "program": "dft", "energy_above_hull_meV_per_atom": 0, "band_gap_eV": 3.81, "band_gap_with_spin_orbit_eV": 3.63, "magnetic_order": "ferrimagnetic"}, "notes_on_the_results": {"notes": ["Both edges belong to the spin of the positive moments.", "HSE06 with spin–orbit coupling isn't set up here for magnets. The change that the coupling makes in r²SCAN+U would leave a gap of 3.02 eV, but what it does to this partly filled shell there needn't hold in HSE06."]}, "run_times": {"this_property": ["HSE06 single point with band energies (8 atoms, 4×4×4 k-mesh, bands at 2 k-points, spin-polarised): 18 s on 16 vCPUs (AMD EPYC).", "PBEsol+U single point (8 atoms, 25 k-points, spin-polarised): 4 s on 4 vCPUs (AMD EPYC).", "HSE06 single point (8 atoms, 4×4×4 k-mesh, spin-polarised): 25 s on 16 vCPUs (AMD EPYC).", "Together these used 12 vCPU-minutes."]}}